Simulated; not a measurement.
{"formula": "Cd2Sn2AsP3", "space_group": "C2", "property": "point defect", "of": {"defect": "In on Cd's site"}, "method": {"name": "HSE06 supercell at one k-point, with the atoms held where r²SCAN+rVV10 left them after a search in PBEsol, and corrected for its size", "program": "VASP 6.6.1, with our DFT code for the band gap and the permittivities, and pydefect 0.10.1 for the correction"}, "notes": ["Charges from +1 to −1 were calculated, in a supercell of 48 atoms whose images lie 11.1 Å apart. There, at one mean-value k-point, away from Γ, VASP relaxed eleven defect structures with PBEsol, and then, with r²SCAN+rVV10, the best at each charge that the defect held. A relaxation stops, often at its first step in the second functional, once it is predicted to gain under 4 meV more in the first or 8 meV in the second, and that gain is counted. One that runs out of steps may have up to 50 meV left. The size correction (after Kumagai and Oba) uses a static permittivity of 13.9 to 14.3 by axis.", "Only the nearest neighbours are listed, so longer bonds may be left out.", "A shallow level's depth isn't the hybrid's own, since the model takes its mass and permittivity from the study in r²SCAN."], "caution": "Some of these results are doubtful; see the notes after them.", "values": {"host_band_gap_eV": 0.97, "stable_charges": [1, 0], "transition_levels": [{"charges": "+1/0", "above_valence_band_eV": 0.97, "below_conduction_band_eV": 0.0, "kind": "shallow donor"}]}, "structure": {"cell": {"a": 13.079, "b": 5.939, "c": 5.977, "beta": 116.97}, "sites": [["Cd", "4c", 0.1297, 0, 0.8697], ["Sn", "4c", 0.1256, 0.511, 0.3785], ["As", "2a", 0, 0.2561, 0], ["P", "2b", 0, 0.751, 0.5], ["P", "4c", 0.2505, 0.2596, 0.7409]], "relaxed_in": "r²SCAN+rVV10", "starting_structure": "a calculated one from the Open Quantum Materials Database"}, "ground_state": {"method": "r²SCAN+rVV10", "program": "our DFT code", "energy_above_hull_meV_per_atom": 2, "magnetic_order": "none"}, "notes_on_the_results": {"notes": ["VASP then ran HSE06 on two of the defect's structures and on the perfect cell, with the atoms held. Those are the states that were stable in r²SCAN or might become so, and the hybrid hasn't tested any other charge. The valence-band top is the perfect cell's highest level, moved by r²SCAN's step from its k-point to the true top, and the gap of 1.0 eV is HSE06's by our DFT code. These values leave out spin–orbit coupling, which narrows the ground state's gap by 0.02 eV.", "As the Fermi level rises through the gap, the defect's charge goes from +1 to 0. (+1/0) is shallow: no deeper state of its electron was found, and a hydrogen-like model with a calculated band mass of 0.082 free-electron masses binds it by under 0.01 eV. No negative state was found to be stable in the gap.", "Counting from the valence-band top, the study from r²SCAN+rVV10's energies, in the same gap, has (+1/0) shallow, under 0.01 eV from the conduction-band bottom by a hydrogen-like model.", "At a charge of +1, it has 3 P at 2.57 Å and 1 As at 2.63 Å, where Cd had 3 P at 2.56 Å and 1 As at 2.64 Å.", "In HSE06 some of the charge is in a band at a charge of 0, so that state is left out.", "These further numbers aren't settled. A state at a charge of 0 isn't counted, since some of the charge is in a band. If it is counted, then by HSE06's own states, at +1 and 0, (+1/0) lies 0.85 eV inside the conduction band. The energy of so spread an electron depends on the cell. At its one k-point, the perfect crystal's lowest empty level lies 1.15 eV above the conduction-band bottom, and the electron gains up to 0.11 eV by exchange with itself.", "The remaining notes are on the crystal's structure and ground state.", "At its size, the gap in r²SCAN+rVV10 is typically 20 to 40% too narrow, by our tests, and can be under half the real one."], "on_the_method": {"known_error": "Twenty donors' levels were 0.13 eV from measured ones on average, but the eight deeper than 0.1 eV were 0.3 off and the worst 1.2."}}, "run_times": {"this_property": ["Our DFT code, r²SCAN single point, 2 runs (8 atoms): 12 s (48 k-points) and 27 s (200 k-points) on 4 vCPUs.", "Our DFT code, r²SCAN single point with band energies, 2 runs (8 atoms, 128 k-points): 17 s (bands at 5 k-points) and 34 s (bands at 194 k-points) on 4 vCPUs (Intel Xeon 6975P-C).", "Our DFT code, HSE06 single point (8 atoms, 75 k-points): 68 s on 16 vCPUs (AMD EPYC).", "Our DFT code, r²SCAN single point with band energies (8 atoms, 5×5×5 k-mesh, bands at 4 k-points): 10 s on 4 vCPUs (Intel Xeon 6975P-C).", "Our DFT code, r²SCAN DFPT Γ-point phonons, permittivity and Born charges with their ground state (8 atoms, 200 k-points, further k-points of its own for the field's response): 20 min on 4 vCPUs (Intel Xeon Platinum 8259CL).", "pydefect, finite-size charge corrections, 14 runs: 2 to 5 s each on 4 vCPUs, summing to 51 s.", "Its runs, timed or not, include those on the perfect crystal, and the semilocal search for the defect's structures."]}}